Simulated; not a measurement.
{"formula": "Yb3Ga8", "space_group": "Immm", "property": "optical response and colour of a metal", "method": {"name": "r²SCAN", "program": "dft", "known_error": "In our tests on 21 metals, its reflectance near 633 nm missed the measured one by 4 percentage points in the median, but by 19 to 28 in copper, TiN and AuAl₂, and in an earlier test by 38 in VN."}, "notes": ["The spectrum is that of independent particles, without local fields or spin–orbit coupling. The free electrons' damping isn't calculated, but taken as 0.1 eV. The transitions between bands are smeared by 0.1 eV, and their lifetimes, which would smooth peaks and dips, are left out.", "A reflectance is a flat surface's at normal incidence, and the colour is that of its mirror reflection in daylight. They and ε are means over polarisations. The film is free-standing and has that mean ε, and the sunlight is AM1.5G. The sphere is far smaller than the wavelength, and a value for a range is a mean over photon energy. The dip is the lowest clear local minimum from 390 to 750 nm, and its place is only rough.", "Correlation, which makes the electrons of a narrow f band heavier, is left out, so the real plasma energies are probably lower. r²SCAN misplaces the f levels of Yb, so the transitions from or to them are unreliable.", "The lowest plasmon is taken as the first energy at which ε₁ rises through zero with an ε₂ under 2, or under 5 if that zero is sharp. The strongest peak of energy loss can lie far higher. Over 8 eV ε₁ often grazes zero, so the plasmon can be many eV wide, and another zero could have counted. Its energy hasn't been tested against measurement.", "The remaining notes are on the crystal's structure and ground state.", "r²SCAN binds trivalent Yb too weakly, by about 0.6 eV for each Yb atom beyond its usual error, and divalent YbCl₂ by 0.4, in our tests against measurement. It also puts Yb's filled 4f levels too high, which narrows the gap of a compound of divalent Yb or closes it."], "caution": "The crystal's structure or ground state is in some doubt; see the notes after the results.", "structure": {"cell": {"a": 4.122, "b": 4.26, "c": 25.311}, "sites": [["Yb", "2a", 0, 0, 0], ["Yb", "4j", 0.5, 0, 0.3544], ["Ga", "4i", 0, 0, 0.2515], ["Ga", "4i", 0, 0, 0.452], ["Ga", "4j", 0.5, 0, 0.0943], ["Ga", "4j", 0.5, 0, 0.1902]], "relaxed_in": "r²SCAN", "starting_structure": "a calculated one from the Materials Project"}, "values": {"unscreened_plasma_energy_of_free_electrons_eV": 3.62, "least_unscreened_plasma_energy_over_polarisations_eV": 2.35, "polarisation_of_plasmon_and_onset": "along a", "lowest_plasmon_eV": 13.63, "interband_onset_eV": null, "reflectance_percent": {"450 nm": 54, "550 nm": 56, "633 nm": 51, "650 nm": 50}, "permittivity_at_633_nm": {"ε1": 6.7, "ε2": 22}, "dip_in_reflectance": {"wavelength_nm": 660, "reflectance_percent": 50}, "interband_ε2": {"0.5 eV": 81, "0.75 eV": 49, "1 eV": 28, "1.25 eV": 21, "1.5 eV": 21, "2 eV": 24, "3 eV": 18, "5 eV": 7.3}, "colour_CIELAB": {"L*": 79, "a*": -2, "b*": 1, "C*": 2}, "sunlight_absorbed_by_an_opaque_piece_percent": 41, "daylight_through_a_10_nm_film_percent": 19, "width_of_hyperbolic_range_eV": 0.0, "absorption_of_a_small_sphere_in_water_um2_per_um3": {"400 to 700 nm": 13, "700 to 1350 nm": 6.0}, "mean_interband_ε2_from_800_to_2500_nm": 37}, "ground_state": {"method": "r²SCAN", "program": "dft", "energy_above_hull_meV_per_atom": 12, "magnetic_order": "none"}, "notes_on_the_results": {"notes": ["The free electrons' plasma energy is 3.62 eV (4.2 along a, 4.0 along b and 2.3 along c). The plasmon is given for light polarised along a, where the crystal conducts best. That polarisation's ε₁ first rises through zero at 1.64 eV, but with an ε₂ of 15 that is too damped to count as a plasmon. The lowest zero that is sharp, or has little loss, is the plasmon at 13.63 eV.", "For light polarised along a, the ε₂ of the transitions between bands is already over 1 at 0.3 eV, the lowest energy that is looked at, so no onset is given. A clear window, in which it stays under 1 just above the plasmon, is looked for only where the plasmon lies under 5 eV.", "At 633 nm, by axis, ε is 7.9 + 16i along a, 6.9 + 24i along b and 5.2 + 27i along c. Depending on the polarisation, it reflects 45% along a, 53% along b and 56% along c, a contrast of 11 points.", "The absorption of a small sphere of it in water has no strong, clear peak between 0.5 and 5 eV, but rises to 67 μm² per μm³ by 5 eV. The sphere's plasmon needs ε₁ near −3.5 and a small ε₂.", "From 0.80 eV to 1.63 eV, ε₁ is negative for one polarisation and positive for another, and that is the widest of several such stretches. But to count as hyperbolic it has to be larger in size than ε₂ in both, and no such range is 0.05 eV wide. Within that stretch it comes nearest at 1.35 eV, where ε is −6.0 + 16i along a, −3.5 + 22i along b and 9.5 + 24i along c.", "The remaining notes are on the crystal's structure and ground state.", "Spin–orbit coupling takes the ground state's density of states at the Fermi level from 0.58 to 1.73 per eV per atom. So large a change may come from a sharp peak, and is then unreliable."]}, "run_times": {"this_property": ["r²SCAN single point with independent-particle optics (11 atoms, 288 k-points, 79 empty bands): 42 min on 4 vCPUs (AMD EPYC)."]}}